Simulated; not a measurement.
{"formula": "Y5Ge2O12", "space_group": "C2/m", "property": "magnetic ground state among collinear orders", "method": {"name": "r²SCAN", "program": "dft", "known_error": "On oxides and halides that come out as metals without a U in our tests, it told rightly whether a magnet has a net moment or is an antiferromagnet in 25 of 44, and gave moments to 32 of 38 that have no magnetic order."}, "notes": ["The moments are spins alone, and a site's is that within a sphere whose radius is about 0.4 of its atom's shortest bond.", "A label such as O1 counts that element's sites, in the structure's order.", "No start had opposed spins.", "Without a U, r²SCAN can turn an insulating oxide or halide with moments into a metal.", "r²SCAN can give a metal moments that are too large, or that the real one lacks, and can choose the wrong order."], "caution": "Some of these results are doubtful; see the notes after them.", "structure": {"cell": {"a": 12.229, "b": 5.727, "c": 7.209, "beta": 107.14}, "sites": [["Y", "2a", 0, 0, 0], ["Y", "4i", 0.3059, 0, 0.1428], ["Y", "4i", 0.3061, 0, 0.6637], ["Ge", "4h", 0, 0.2453, 0.5], ["O", "4i", 0, 0, 0.6775], ["O", "4i", 0.4995, 0, 0.6786], ["O", "8j", 0.1531, 0.2495, 0.0757], ["O", "8j", 0.1591, 0.2594, 0.5801]], "relaxed_in": "r²SCAN", "starting_structure": "a calculated one from the Alexandria database"}, "values": {"magnetic_order": "ferromagnetic", "kind_of_order_is_decided_in_this_method": false, "net_moment_μB_per_formula_unit": 1.0, "magnetisation_T": 0.048, "site_moments_μB": {"O1": 0.13, "O3": 0.09, "O4": 0.09}, "spin_polarisation_at_fermi_level_percent": -99, "whole_band_gap_of_the_insulating_spin_eV": 4.91, "list_of_orders": [{"order": "parallel spins", "energy_meV_per_magnetic_atom": 0}, {"order": "no moments", "energy_meV_per_magnetic_atom": 5.6}]}, "ground_state": {"method": "r²SCAN", "program": "dft", "energy_above_hull_meV_per_atom": 36}, "notes_on_the_results": {"notes": ["By their coarse meshes of k-points, the list's energies can be several meV off.", "The polarisation is averaged over about 0.1 eV, and is negative since it favours the minority spin.", "This is the lowest state found from two collinear starts. The list's distances and energies, per magnetic atom, are from rougher runs with fewer k-points, on the structure relaxed from parallel spins. With the two compared states relaxed and with the full k-points, the best other state lies 5.8 meV per magnetic atom higher. The atoms that count as magnetic here are 5/6 of the O.", "It is a half-metal, with its gap in the majority spin."]}}